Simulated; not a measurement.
{"formula": "Ga2NpF6", "space_group": "P-3m1", "property": "magnetic ground state among collinear orders", "method": {"name": "r²SCAN+rVV10", "program": "dft", "known_error": "On compounds of Ce, Yb and the actinides in our tests, it told rightly whether a magnet has a net moment or is an antiferromagnet in 29 of 41, and gave moments to 30 of 43 that have no magnetic order."}, "notes": ["The moments are spins alone, and a site's is that within a sphere whose radius is about 0.4 of its atom's shortest bond.", "A partly filled 5f shell has several states in r²SCAN, and a calculation can end in one that is up to 0.1 eV per atom above the lowest, with another gap and another ranking of the magnetic orders.", "The moments on neptunium are the spins alone, without the orbital moment, which opposes the spin and is usually as large or larger. The real moments on neptunium, and their order, may be quite different, or they may vanish.", "r²SCAN puts the filled 5f levels of neptunium too high and the empty ones too low, so the real gap may be much wider than r²SCAN's, as it was by 1.5 to 2 eV in our tests of three dioxides. Spin–orbit coupling, which is left out, splits the 5f bands of neptunium, and may change the band gap markedly."], "caution": "Some of these results are doubtful; see the notes after them.", "structure": {"cell": {"a": 5.827, "c": 6.071}, "sites": [["Ga", "2d", "1/3", "2/3", 0.4324], ["Np", "1a", 0, 0, 0], ["F", "6i", 0.1744, 0.8256, 0.2101]], "relaxed_in": "r²SCAN+rVV10", "starting_structure": "a calculated one from the Alexandria database"}, "values": {"magnetic_order": "antiferromagnetic", "net_moment_μB_per_formula_unit": 0.0, "site_moments_μB": {"Np": [2.6, -2.6]}}, "ground_state": {"method": "r²SCAN+rVV10", "program": "dft", "energy_above_hull_meV_per_atom": 288}, "notes_on_the_results": {"notes": ["By their coarse meshes of k-points, the list's energies can be several meV off.", "Spins are parallel out to 5.83 Å, and opposed in all of the Np–Np pairs at 6.07 Å and in all at 8.41 Å. The spins form alternating (001) layers, 6.1 Å apart.", "This is the lowest state found from 13 collinear starts. The list's distances and energies, per Np, are from rougher runs with fewer k-points, on one structure close to the final one. With the two compared states relaxed and with the full k-points, this state lies 597 meV per Np below parallel spins. The list leaves out further states, from +0.6 up.", "Parallel spins stay a metal, where this order has a gap. They may have missed a filling of the orbitals that would give them one too, so the difference between the two may not be a coupling of the spins.", "Parallel spins lie far closer to this order in the list, so they have a lower state than the one that was relaxed. The final difference is then too large for a coupling of the spins.", "Its bands and formation energy have no values with spin–orbit coupling, since the further runs for that didn't find the crystal's gap again, even without the coupling.", "The sizes of their spin moments in μB with the coupling, and in brackets without it, are: Np 2.47 (2.65)."]}}